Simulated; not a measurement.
{"material": "amorphous SiO₂/largely crystalline HfO₂ with an oxide layer of 50% Be and 50% Nb, at 10.9×10¹⁴ cations/cm²", "family": "thinner and thicker dipole layers between amorphous silica and largely crystalline hafnia", "design": {"dopant": "Nb", "codopant": "Be", "share": 50, "cations": 12}, "added_cations_1e14_per_cm2": {"Be": 5.44, "Nb": 5.44}, "method": "Learned potentials made this structure. NEP89 quenched the two films, and PET-MAD relaxed them, and then, with every mass set to 25 u, melted the middle of the stack at 5000 K, held it at 3200 K for 4.5 ps, cooled it to 1400 K in 9 ps and then to 100 K, and relaxed it. r²SCAN at 500 eV (PAW, Γ point, dipole correction) then relaxed it for up to 12 steps, towards 0.12 eV/Å. Atoms tagged 0 stayed where the potentials put them, and those tagged 2 moved as one body. The undoped stacks' and crystalline oxides' values were calculated beforehand in the DFT code, with the same PAW files. A threshold shift is the vacuum step of a blank, which is the same stack with a layer of HfO₂, less this stack's. The blank's layer has as many cations as this one. What HSE06 adds to the blank is taken from a blank with eight. No cell was tested for whether bonds still join the silica to the hafnia.", "check_against_measurements": "At this dose the method failed its check. With La, Al and Y, mean shifts from the blank were 0.37 V off, where predicting no shift gives 0.29, though the three came out in the measured order. From the stack with no layer, which wasn't the check's zero, they were 0.20 V off. The measured values were interpolated or scaled from other doses, and the other elements and quantities are unchecked at this one. No measured shift was compared for Be. No measured shift was compared for Nb.", "limits": "There is no silicon channel, gate metal or fixed charge, and the layer was put at the interface by hand. The potentials have no explicit long-range electrostatics. PET-MAD's energies favour large dipoles more than r²SCAN's do, so it probably exaggerates differences between layers. The slab's free faces can set its gap. The melt's height is fixed by an assumed volume for each oxide, which the added thickness mostly repeats.", "note": "This is one small glass. Its step scatters from glass to glass by 0.6 to 1.2 V, depending on the layer, so only the mean of many is a prediction. A state's shares are as the DFT code divides it among the atoms, and another division would give other shares.", "zero_of_the_shifts": "The blank only adds HfO₂ to HfO₂, which should shift nothing, yet its vacuum step lies 0.41 ± 0.05 V from that of the stack with no layer, for an unknown cause. So the zero of these shifts is unsure by about that much, and those from the blank were mostly more negative than the measured ones. This layer's mean shift is negative from the blank and positive from the stack with no layer, so the calculation doesn't show which way it moves a threshold.", "threshold_shift_of_all_cells_V": {"mean": -0.128, "standard_error": 0.07, "cells": 126, "mean_from_the_stack_with_no_layer": 0.292}, "r2SCAN": {"vacuum_step_hafnia_less_silica_eV": -1.421, "slab_gap_eV": 3.556, "highest_filled_state_shares": {"Si": 0.0, "O": 0.95, "Hf": 0.03, "Be": 0.01, "Nb": 0.01}, "lowest_empty_state_shares": {"Si": 0.0, "O": 0.32, "Hf": 0.04, "Be": 0.01, "Nb": 0.63}, "threshold_shift_V": -0.095, "largest_force_left_eV_per_angstrom": 0.126, "dopants": {"Be": {"effective_coordination_number": 3.1, "oxygen_bond_angstrom": 1.58, "share_of_its_oxygens_on_Si": 0.44, "share_of_its_oxygens_on_Hf": 0.39}, "Nb": {"effective_coordination_number": 4.71, "oxygen_bond_angstrom": 1.922, "share_of_its_oxygens_on_Si": 0.25, "share_of_its_oxygens_on_Hf": 0.38}}, "Si_O_Si_bridges": 41, "oxygens_on_one_Si": 14, "O_O_bonds": 0}, "structure_from_the_learned_potentials": {"cell_angstrom": [10.5, 10.5, 30.0], "elements": "Si Si O O O Si O Si Si O O Si O O Si O O O O O O Si O O Si Si Si Si O O O Si O O O O Si O Si O O O O O Si O O O Si O O Si O Si O O Si O O O Si O Si O O O O O Si O Si O Hf O Hf O O O O O O O O O Hf Hf Hf Hf O O O O O O O Hf Hf Hf O O O O O Hf Hf O O O O Hf O Hf O O O Hf O Hf Hf O Hf O O Hf O O O O Hf Hf Hf O Hf O O O O O Hf O Hf O O O Be O Nb O O O O O Nb O Be O O O O Nb Nb Be O O Be O O O Be Nb Be O O Nb O O O", "tags": "110100111011100001001011010000100110001000000011011111000101111100111011111111111121212121222112112221222221222212122122121212212121112121111222111111111111111111111111111111111", "positions_angstrom": [[1.015, 6.347, 13.287], [5.615, 7.472, 9.528], [6.332, 1.3, 5.234], [4.879, 4.804, 12.464], [5.314, 8.679, 8.441], [4.929, 1.329, 6.088], [5.184, 2.484, 11.159], [8.336, 5.067, 10.219], [2.995, 10.453, 13.554], [9.841, 3.925, 6.961], [7.022, 4.696, 11.092], [8.075, 9.757, 12.99], [1.479, 3.607, 11.382], [1.359, 10.039, 5.48], [8.41, 9.022, 7.428], [3.289, 8.158, 5.661], [5.456, 6.79, 6.457], [9.789, 4.594, 10.723], [3.045, 9.826, 7.674], [9.927, 9.384, 6.999], [4.372, 6.543, 10.036], [8.284, 3.799, 7.423], [2.909, 2.11, 9.832], [1.106, 2.865, 15.461], [10.483, 0.13, 6.126], [8.939, 9.326, 15.904], [7.74, 1.018, 6.008], [6.879, 6.454, 7.152], [4.402, 2.863, 6.168], [0.426, 1.409, 6.996], [0.685, 1.083, 10.879], [3.821, 6.833, 6.44], [3.861, 0.31, 5.397], [6.794, 3.147, 13.115], [0.612, 5.248, 18.912], [8.003, 7.577, 6.823], [0.567, 2.962, 7.387], [3.082, 6.84, 7.918], [1.36, 2.4, 10.279], [7.867, 2.301, 6.995], [8.279, 9.181, 9.02], [9.19, 0.723, 5.255], [6.716, 6.516, 8.771], [3.444, 5.372, 5.813], [4.472, 10.071, 8.447], [1.948, 3.514, 6.813], [6.687, 9.175, 13.391], [4.483, 0.071, 9.993], [2.856, 9.693, 6.043], [0.494, 7.65, 13.965], [9.168, 2.676, 14.247], [3.297, 5.757, 9.066], [6.484, 8.121, 10.717], [7.72, 2.06, 13.834], [8.104, 3.951, 9.014], [0.556, 2.949, 9.005], [3.469, 4.04, 6.763], [1.412, 9.995, 13.122], [7.447, 10.14, 6.79], [9.277, 9.569, 14.207], [5.968, 3.754, 11.895], [3.129, 0.786, 12.05], [0.84, 5.008, 10.847], [0.887, 6.381, 11.682], [3.98, 4.497, 8.268], [5.157, 0.792, 7.621], [1.838, 5.395, 9.608], [8.739, 9.032, 11.667], [4.023, 1.421, 10.77], [7.414, 4.981, 6.727], [8.098, 8.246, 10.392], [8.653, 6.712, 10.238], [7.638, 6.54, 20.621], [1.038, 0.016, 18.906], [7.702, 1.118, 20.723], [4.217, 7.898, 19.329], [9.259, 10.375, 20.365], [2.641, 6.188, 13.456], [7.75, 8.231, 19.321], [2.448, 10.461, 20.976], [5.848, 5.252, 20.821], [9.382, 2.478, 21.067], [2.379, 9.481, 24.758], [5.924, 7.774, 21.091], [2.377, 2.796, 23.232], [2.336, 3.805, 19.278], [5.877, 8.045, 23.238], [7.611, 1.69, 17.057], [4.128, 6.642, 22.752], [4.155, 2.694, 19.276], [9.379, 9.477, 24.762], [7.627, 9.164, 22.945], [2.377, 1.42, 24.704], [9.334, 7.77, 21.184], [4.009, 9.279, 13.689], [4.13, 0.131, 24.329], [2.279, 9.113, 19.378], [9.44, 3.818, 19.359], [2.378, 6.671, 24.707], [0.628, 9.164, 22.942], [0.63, 6.643, 22.751], [3.554, 6.062, 15.922], [0.627, 3.914, 22.939], [5.878, 2.797, 23.232], [7.629, 0.13, 24.33], [2.375, 4.229, 24.759], [7.626, 6.644, 22.751], [2.28, 7.557, 17.744], [4.126, 1.393, 22.748], [7.628, 5.38, 24.331], [0.63, 1.392, 22.746], [9.378, 2.796, 23.232], [9.387, 5.269, 20.816], [5.879, 4.225, 24.761], [5.938, 2.516, 21.09], [4.127, 5.38, 24.333], [7.629, 1.392, 22.747], [5.911, 9.09, 19.174], [0.628, 5.38, 24.33], [9.378, 6.667, 24.705], [0.672, 1.098, 20.518], [4.128, 3.915, 22.944], [2.433, 5.28, 20.717], [9.378, 8.046, 23.236], [2.372, 2.492, 21.033], [4.131, 9.167, 22.941], [9.378, 1.416, 24.701], [4.274, 5.356, 18.769], [2.379, 8.047, 23.235], [4.091, 1.174, 20.643], [0.629, 0.131, 24.328], [2.286, 7.793, 21.043], [4.166, 6.416, 20.7], [5.169, 8.409, 17.111], [5.877, 9.474, 24.766], [10.26, 8.509, 16.421], [9.378, 4.227, 24.759], [4.14, 3.828, 14.827], [5.906, 3.77, 19.398], [5.976, 10.492, 20.639], [0.595, 6.461, 20.637], [5.879, 1.415, 24.699], [7.628, 3.915, 22.942], [5.875, 6.666, 24.707], [1.482, 0.394, 11.874], [8.003, 0.858, 12.778], [0.23, 6.918, 17.356], [0.248, 7.976, 19.246], [8.915, 0.257, 16.647], [0.625, 2.676, 19.199], [2.625, 3.659, 17.323], [4.259, 1.536, 16.725], [4.07, 6.833, 17.45], [7.603, 5.026, 19.084], [5.362, 8.575, 13.719], [3.998, 10.39, 18.906], [8.98, 6.38, 17.564], [9.096, 3.459, 17.192], [2.837, 1.085, 14.628], [7.597, 5.083, 16.91], [3.108, 2.639, 15.84], [6.323, 7.758, 16.174], [6.331, 0.337, 17.957], [0.569, 5.566, 16.193], [0.278, 9.082, 13.746], [7.709, 2.4, 19.159], [6.145, 6.273, 16.787], [6.992, 1.632, 15.2], [9.274, 8.788, 19.928], [10.185, 3.961, 15.202], [4.787, 0.601, 17.741], [5.4, 7.1, 14.328], [6.403, 3.573, 17.31], [4.26, 5.638, 14.075], [8.332, 5.022, 15.262], [7.612, 8.486, 15.997], [0.279, 4.965, 13.717]]}, "structure_after_r2SCAN": {"cell_angstrom": [10.5, 10.5, 30.0], "elements": "Si Si O O O Si O Si Si O O Si O O Si O O O O O O Si O O Si Si Si Si O O O Si O O O O Si O Si O O O O O Si O O O Si O O Si O Si O O Si O O O Si O Si O O O O O Si O Si O Hf O Hf O O O O O O O O O Hf Hf Hf Hf O O O O O O O Hf Hf Hf O O O O O Hf Hf O O O O Hf O Hf O O O Hf O Hf Hf O Hf O O Hf O O O O Hf Hf Hf O Hf O O O O O Hf O Hf O O O Be O Nb O O O O O Nb O Be O O O O Nb Nb Be O O Be O O O Be Nb Be O O Nb O O O", "tags": "110100111011100001001011010000100110001000000011011111000101111100111011111111111121212121222112112221222221222212122122121212212121112121111222111111111111111111111111111111111", "positions_angstrom": [[1.362, 6.146, 13.539], [5.636, 7.483, 9.534], [6.332, 1.3, 5.234], [5.296, 4.658, 12.881], [5.314, 8.679, 8.441], [4.929, 1.329, 6.088], [5.252, 2.465, 11.289], [8.388, 5.034, 10.236], [3.198, 10.366, 13.575], [9.841, 3.925, 6.961], [7.147, 4.597, 11.182], [8.31, 9.496, 13.141], [1.491, 3.551, 11.419], [1.359, 10.039, 5.48], [8.41, 9.022, 7.428], [3.289, 8.158, 5.661], [5.456, 6.79, 6.457], [9.864, 4.636, 10.727], [3.045, 9.826, 7.674], [9.927, 9.384, 6.999], [4.403, 6.545, 10.045], [8.284, 3.799, 7.423], [2.97, 2.145, 9.89], [1.396, 2.598, 15.746], [10.483, 0.13, 6.126], [9.117, 8.918, 16.033], [7.74, 1.018, 6.008], [6.879, 6.454, 7.152], [4.402, 2.863, 6.168], [0.426, 1.409, 6.996], [0.795, 1.031, 10.921], [3.821, 6.833, 6.44], [3.861, 0.31, 5.397], [7.151, 2.842, 13.091], [0.869, 4.861, 19.247], [8.003, 7.577, 6.823], [0.567, 2.962, 7.387], [3.082, 6.84, 7.918], [1.387, 2.373, 10.281], [7.867, 2.301, 6.995], [8.279, 9.181, 9.02], [9.19, 0.723, 5.255], [6.716, 6.516, 8.771], [3.444, 5.372, 5.813], [4.472, 10.071, 8.447], [1.948, 3.514, 6.813], [6.903, 8.966, 13.551], [4.514, 0.096, 9.988], [2.856, 9.693, 6.043], [1.069, 7.521, 14.233], [9.476, 2.518, 14.42], [3.322, 5.768, 9.08], [6.514, 8.125, 10.722], [8.04, 1.875, 14.015], [8.104, 3.951, 9.014], [0.556, 2.949, 9.005], [3.469, 4.04, 6.763], [1.574, 9.943, 13.226], [7.447, 10.14, 6.79], [9.517, 9.132, 14.328], [6.209, 3.603, 12.057], [3.222, 0.743, 12.091], [0.914, 4.99, 10.948], [1.026, 6.228, 11.963], [3.98, 4.497, 8.268], [5.157, 0.792, 7.621], [1.891, 5.441, 9.716], [8.833, 8.899, 11.698], [4.085, 1.43, 10.815], [7.414, 4.981, 6.727], [8.128, 8.224, 10.391], [8.657, 6.684, 10.208], [7.907, 6.146, 20.956], [1.319, -0.364, 19.241], [8.006, 0.733, 21.048], [4.522, 7.539, 19.644], [9.551, 9.969, 20.719], [2.979, 5.842, 13.593], [8.022, 7.872, 19.656], [2.746, 10.062, 21.311], [6.128, 4.838, 21.152], [9.667, 2.077, 21.392], [2.673, 9.042, 25.093], [6.205, 7.358, 21.43], [2.671, 2.358, 23.567], [2.607, 3.418, 19.594], [6.17, 7.606, 23.573], [7.844, 1.373, 17.281], [4.421, 6.203, 23.087], [4.446, 2.313, 19.606], [9.673, 9.038, 25.098], [7.921, 8.725, 23.28], [2.67, 0.981, 25.04], [9.612, 7.359, 21.516], [4.208, 9.171, 13.647], [4.423, -0.308, 24.665], [2.572, 8.739, 19.711], [9.72, 3.437, 19.656], [2.672, 6.232, 25.043], [0.922, 8.725, 23.277], [0.924, 6.204, 23.086], [3.681, 5.866, 16.188], [0.921, 3.475, 23.275], [6.171, 2.358, 23.568], [7.922, -0.309, 24.666], [2.669, 3.79, 25.094], [7.92, 6.205, 23.087], [2.531, 7.213, 18.105], [4.42, 0.954, 23.084], [7.922, 4.941, 24.666], [0.924, 0.953, 23.082], [9.672, 2.357, 23.567], [9.654, 4.863, 21.134], [6.173, 3.786, 25.096], [6.246, 2.107, 21.415], [4.421, 4.942, 24.668], [7.923, 0.953, 23.083], [6.206, 8.734, 19.402], [0.922, 4.941, 24.665], [9.672, 6.228, 25.04], [0.956, 0.71, 20.849], [4.422, 3.476, 23.279], [2.732, 4.886, 21.02], [9.672, 7.607, 23.571], [2.66, 2.086, 21.355], [4.425, 8.728, 23.276], [9.672, 0.977, 25.036], [4.582, 5.017, 19.073], [2.673, 7.608, 23.57], [4.384, 0.778, 20.964], [0.922, -0.308, 24.663], [2.572, 7.386, 21.361], [4.467, 6.036, 21.018], [5.457, 7.999, 17.406], [6.171, 9.036, 25.102], [10.435, 8.152, 16.652], [9.672, 3.788, 25.094], [4.454, 3.645, 15.194], [6.203, 3.368, 19.722], [6.281, 10.11, 20.884], [0.876, 6.058, 20.96], [6.173, 0.976, 25.035], [7.922, 3.476, 23.277], [6.169, 6.227, 25.042], [1.578, 0.381, 11.969], [8.368, 0.598, 13.076], [0.443, 6.64, 17.683], [0.494, 7.597, 19.577], [9.042, -0.12, 16.719], [0.903, 2.291, 19.524], [2.925, 3.343, 17.634], [4.419, 1.165, 16.985], [4.321, 6.483, 17.768], [7.866, 4.669, 19.386], [5.541, 8.456, 13.898], [4.264, 10.027, 19.195], [9.198, 6.07, 17.886], [9.353, 3.122, 17.465], [3.194, 0.988, 14.68], [7.838, 4.765, 17.214], [3.386, 2.378, 16.099], [6.455, 7.35, 16.182], [6.553, 0.007, 18.167], [0.814, 5.264, 16.56], [0.598, 8.88, 13.909], [8.014, 1.992, 19.448], [6.314, 5.827, 16.91], [7.279, 1.575, 15.404], [9.54, 8.392, 20.281], [10.484, 3.727, 15.485], [5.005, 0.268, 18.018], [5.579, 7.057, 14.718], [6.666, 3.209, 17.646], [4.539, 5.439, 14.446], [8.61, 4.737, 15.584], [7.814, 8.042, 16.122], [0.599, 4.814, 14.066]]}, "run_times": ["melt and quench of 2 cells with the learned potential PET-MAD, 64 runs (177 atoms): 2,100 to 5,420 s each on 4 vCPUs (AMD EPYC, Intel Xeon).", "r²SCAN relaxation, 127 runs (177 atoms): 115 to 738 s each on 16 vCPUs (AMD EPYC, Intel Xeon).", "HSE06 single point, 4 runs (177 atoms): 435 to 541 s each on 16 vCPUs (AMD EPYC)."]}